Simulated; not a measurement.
{"material": "amorphous Si₅₈C₁₉H₁₆O₇ at 2.292 g/cm³", "nominal_atomic_percent": {"C": 19.0, "H": 16.0, "O": 7.0, "Si": 58.0}, "how_its_cells_were_made": "Learned potentials (NEPs) cooled 6 melts of about 113 atoms (starting temperature 2900 to 3400 K) at 6.5 to 28 K/ps, at the stated density. Of several coolings of each, the amorphous one of lowest energy was annealed by the learned potential PET-MAD. The amorphous ones were 5 from the NEP fitted to PBEsol. VASP, in r²SCAN+rVV10 without spin, then relaxed each glass's atoms at 0 K. Springs hindered gas molecules from forming while it was hot, and O from bonding to C or H. The density is an input. So fast a quench leaves far more dangling bonds than a real film has, and the composition may really crystallise or unmix.", "remarks": ["Some of these results are doubtful; see the notes after them."], "cells": 5, "density": {"method": "It's an input.", "g_per_cm3": 2.29}, "pressure": {"method": "The static pressure at that density, in r²SCAN+rVV10 by our DFT code.", "known_error": "It was within 1.5 GPa of VASP's in 19 films. It depends on the quench, and isn't a prediction of a deposited film's stress.", "gpa": -2.0}, "thermal_conductivity": {"method": "Calculated by the harmonic theory of Allen and Feldman, in r²SCAN+rVV10 without spin, by our plane-wave PAW DFT code. That relaxed each cell's atoms again at its volume, to 0.003 eV/Å, and found its force constants by perturbation theory, at 500 eV and the k-point (¼, ¼, ¼). They were interpolated to 4×4×4 wavevectors, with the long-ranged forces of the Born charges. Those forces are left out in cell 5, where the filled and empty levels at that k-point, which may be a defect's, lie within 0.5 eV, and the levels there are smeared by 0.05 eV. A mode's diffusivity sums its couplings to the others by the heat flux, and we gave that sum's delta function a Gaussian's standard deviation of 1.2 to 1.3 meV, which is four spacings of the lower half of the modes. The modes have Bose–Einstein statistics, and the structure is frozen at every temperature. Anharmonicity, the long free paths of sound waves, any electrons' heat and a film's interfaces are left out.", "known_error": "It failed its check, and can read far too low. For 17 films of silicon nitride, silicon and carbon at room temperature, it gave a median 0.7 of the measured value, and 0.4 to 1.0 for eight in ten. It told them apart no better than one constant does. Hydrogenated silicon came out at a third of the measured value, and a bulk diamond-like carbon at under a tenth. Three carbon films read 0.8 to 1.5 at room temperature, and 0.4 to 0.9 at 100 K.", "numerical_tests": "In tests on ten networks' cells, more k-points moved the value at 300 K by 1% or less, and the Born charges' forces by up to 3%. Twice the atoms raised silicon's by 11%. VASP's force constants, with our own sum, agreed within about 1% in one cell.", "cautions": ["Some of these results are doubtful; see the notes after them."], "at_300_k_w_per_m_k": 0.664, "its_standard_error_over_the_cells": 0.02, "by_cell_at_300_k_w_per_m_k": {"1": 0.714, "2": 0.657, "3": 0.628, "4": 0.681, "5": 0.641}, "thermal_diffusivity_at_300_k_mm2_per_s": 0.367, "by_temperature_w_per_m_k": {"100 K": 0.339, "150 K": 0.478, "200 K": 0.567, "250 K": 0.625, "300 K": 0.664, "400 K": 0.712, "500 K": 0.738, "600 K": 0.753}, "notes_on_the_results": {"cautions": ["In cells 1, 2, 3 and 4, halving or doubling the Gaussian changes the value at 100 K by 11 to 16%."]}}, "minimum_thermal_conductivity": {"method": "Cahill and Pohl's formula, for comparison, with the speeds of sound from Voigt's averages of VASP's r²SCAN+rVV10 elastic constants. For those a learned potential proposed how the ions follow a strain.", "known_error": "For 17 films, the value at 300 K was a median 0.75 of the measured one, and 0.55 to 1.5 for eight in ten. It told them apart no better than one constant does.", "longitudinal_and_transverse_speeds_km_per_s": [7.61, 4.62], "at_300_k_w_per_m_k": 1.3, "at_high_temperature_w_per_m_k": 1.6}, "thermodynamics": {"method": "Our harmonic sums over the same r²SCAN+rVV10 modes of our DFT code, at constant volume.", "known_error": "They weren't checked against measurements. They leave out anharmonicity, expansion, the glass transition and the configurational entropy.", "heat_capacity_j_per_g_k": {"100 K": 0.249, "150 K": 0.425, "200 K": 0.574, "250 K": 0.695, "300 K": 0.79, "400 K": 0.922, "500 K": 1.01, "600 K": 1.06}, "vibrational_entropy_at_300_k_j_per_k_and_mole_of_atoms": 13.6, "zero_point_energy_mev_per_atom": 104.0}, "vibrations": {"method": "Our sums over the same harmonic r²SCAN+rVV10 modes and Allen–Feldman diffusivities of our DFT code, with the cells pooled. A participation ratio is 1 where all atoms share a mode's energy equally.", "known_error": "They weren't checked against measurements. In four cells of various glasses, VASP's wavenumbers agreed within about 5 cm⁻¹ (root mean square). So small a cell describes the lowest band poorly, and overstates a localised mode's participation ratio.", "columns": ["per cent of the modes", "their mean diffusivity in mm²/s", "per cent of the conductivity at 300 K", "their mean participation ratio at Γ", "per cent of the infrared intensity at Γ, by the Born charges of cells 1, 2, 3 and 4"], "by_wavenumber_per_cm": {"0 to 200": [15.2, 0.71, 45.3, 0.33, 1.2], "200 to 400": [28.6, 0.398, 41.9, 0.38, 3.7], "400 to 600": [20.2, 0.153, 9.1, 0.23, 7.1], "600 to 800": [18.7, 0.083, 2.8, 0.13, 45.6], "800 to 1000": [10.7, 0.062, 0.8, 0.08, 30.7], "1000 to 1200": [1.2, 0.01, 0.0, 0.03, 3.0], "1200 to 1400": [0.1, 0.002, 0.0, 0.01, 0.2], "1400 to 1600": [0.2, 0.005, 0.0, 0.01, 1.4], "2000 to 2200": [3.8, 0.003, 0.0, 0.01, 5.9], "2200 to 2400": [1.2, 0.002, 0.0, 0.01, 1.2], "2800 to 3000": [0.1, 0.0, 0.0, 0.01, 0.0], "3000 to 3200": [0.1, 0.0, 0.0, 0.01, 0.0]}}, "dielectric_response": {"method": "Perturbation theory in r²SCAN+rVV10 by our DFT code, on a shifted 2×2×2 mesh, with the ions' part from the harmonic modes at Γ. One soft mode can dominate that part in a cell, so these are medians over cells 1, 2, 3 and 4.", "known_error": "These weren't checked against measurements, and defect levels in a quenched cell's gap can inflate them. In 16 cells the electronic constant was a median 7% above that of a method in VASP, and the static one 11%.", "electronic_dielectric_constant": 9.68, "static_dielectric_constant": 12.5, "mean_born_charges_e": {"C": -2.82, "H": -0.6, "O": -2.45, "Si": 1.39}}, "notes_on_the_results": {"remarks": ["1 of the 6 melts ended with crystallites or stacked layers, and is left out."]}, "run_times": ["r²SCAN+rVV10 relaxation, perturbation theory with a field and Allen–Feldman sums in our DFT code, 4 runs (112 to 114 atoms): 598 to 996 s each on 16 vCPUs (AMD EPYC).", "r²SCAN+rVV10 relaxation, perturbation theory and Allen–Feldman sums in our DFT code (114 atoms): 745 s on 16 vCPUs (AMD EPYC)."]}